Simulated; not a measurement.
{"material": "amorphous SiO₂/largely crystalline HfO₂ with an oxide layer of 75% Ra and 25% Dy", "family": "dipole layers between amorphous silica and largely crystalline hafnia", "design": {"dopant": "Ra", "codopant": "Dy", "share": 25}, "added_cations_1e14_per_cm2": {"Dy": 1.81, "Ra": 5.44}, "method": "Learned potentials made this structure. NEP89 quenched the two films, and PET-MAD relaxed them, and then, with every mass set to 25 u, melted the middle of the stack at 5000 K, held it at 3200 K for 4.5 ps, cooled it to 1400 K in 9 ps and then to 100 K, and relaxed it. r²SCAN in our DFT code at 500 eV (PAW, Γ point, dipole correction) then relaxed it for up to 12 steps, towards 0.12 eV/Å. Atoms tagged 0 stayed where the potentials put them, and those tagged 2 moved as one body. The undoped stacks' and crystalline oxides' values were calculated beforehand in our DFT code, with the same PAW files. A threshold shift is the vacuum step of a blank, which is the same stack with a layer of HfO₂, less this stack's. The learned potential is poor for open 4f shells, so it melted Y in place of Dy, and only the DFT relaxation tells the two apart. There Dy is trivalent, with its 4f electrons held in the core, so their levels are left out of the gap.", "check_against_measurements": "This method missed its check: for six elements, differences between mean shifts were 0.32 V off, where 0.25 was allowed and predicting no change gives 0.44. That supports a large change's direction, and not its size. The other quantities are unchecked. Measured with Dy alone, in other stacks: about −0.25 V from a 1 nm cap, of which an unknown share reached the interface (Van Elshocht et al., Journal of Vacuum Science and Technology B 27, 209, 2009). No measured shift was compared for Ra.", "limits": "There is no silicon channel, gate metal or fixed charge, and the layer was put at the interface by hand. The potentials have no explicit long-range electrostatics. PET-MAD's energies favour large dipoles more than r²SCAN's do, so it probably exaggerates differences between layers. The slab's free faces can set its gap. The melt's height is fixed by an assumed volume for each oxide, which the added thickness mostly repeats.", "note": "This is one small glass. Its step scatters from glass to glass by 0.6 to 1.2 V, depending on the layer, so only the mean of many is a prediction. A state's shares are as our DFT code divides it among the atoms, and another division would give other shares.", "caution": "Some of these results are doubtful; see the notes after them.", "zero_of_the_shifts": "The blank only adds HfO₂ to HfO₂, which should shift nothing, yet its vacuum step lies 0.26 ± 0.05 V from that of the stack with no layer, for an unknown cause. So the zero of these shifts is unsure by about that much, and those from the blank were mostly more negative than the measured ones.", "threshold_shift_of_all_cells_V": {"mean": -1.025, "standard_error": 0.08, "cells": 124, "mean_from_the_stack_with_no_layer": -0.768}, "r2SCAN": {"vacuum_step_hafnia_less_silica_eV": 0.229, "slab_gap_eV": 3.633, "highest_filled_state_shares": {"Si": 0.0, "O": 0.94, "Hf": 0.05, "Dy": 0.0, "Ra": 0.0}, "lowest_empty_state_shares": {"Si": 0.09, "O": 0.66, "Hf": 0.16, "Dy": 0.01, "Ra": 0.09}, "threshold_shift_V": -1.39, "largest_force_left_eV_per_angstrom": 0.08, "dopants": {"Dy": {"effective_coordination_number": 6.4, "oxygen_bond_angstrom": 2.301, "share_of_its_oxygens_on_Si": 0.62, "share_of_its_oxygens_on_Hf": 0.62}, "Ra": {"effective_coordination_number": 6.92, "oxygen_bond_angstrom": 2.891, "share_of_its_oxygens_on_Si": 0.34, "share_of_its_oxygens_on_Hf": 0.77}}, "Si_O_Si_bridges": 42, "oxygens_on_one_Si": 12, "O_O_bonds": 0}, "structure_from_the_learned_potentials": {"cell_angstrom": [10.5, 10.5, 30.0], "elements": "Si Si O O Si O Si O Si Si O O O O O O Si O O Si O O Si O O O O O Si O O O O Si O O Si Si O O Si O Si Si O O Si Si O O O O O O Si O O O O O O O Si O O Si O Si Si O O Si O O O O O O Hf O Hf O O O Hf O O O O O O O Hf O O Hf O O O Hf O Hf Hf Hf Hf O Hf O Hf Hf O Hf O O O O O Hf O O Hf Hf O O Hf Hf O O O O O O O O O Hf Hf O O O Hf O Hf Hf O Dy Ra O O Dy Ra O O O O Ra O Ra Ra O Ra", "tags": "01010000111000011101111001001111111001100001110001010110001110011110111022211112211121111122122211112122122121122121211221212111121112221121111211111111111111111", "positions_angstrom": [[4.026, 0.804, 6.036], [8.984, 4.342, 10.497], [7.85, 9.579, 5.19], [8.209, 5.678, 9.917], [6.425, 9.243, 5.948], [7.815, 1.216, 8.404], [9.622, 6.257, 5.865], [5.628, 2.714, 8.683], [5.206, 6.747, 11.795], [2.955, 2.32, 10.453], [1.57, 5.521, 11.644], [0.784, 2.546, 5.345], [5.471, 4.987, 5.396], [0.204, 5.222, 5.165], [9.85, 6.064, 7.484], [6.397, 7.508, 10.981], [7.268, 2.625, 8.887], [9.757, 9.774, 14.225], [6.724, 6.075, 7.457], [7.182, 5.294, 8.728], [10.321, 4.351, 9.572], [3.667, 3.799, 10.16], [4.369, 7.208, 14.552], [9.876, 7.841, 5.518], [8.093, 5.905, 5.356], [1.823, 10.043, 9.522], [2.8, 4.302, 5.284], [1.184, 4.244, 7.358], [9.828, 9.019, 12.817], [5.499, 5.294, 12.399], [1.678, 6.15, 9.058], [2.16, 2.028, 9.102], [7.757, 3.91, 8.025], [4.741, 4.035, 8.946], [3.789, 6.595, 10.903], [3.598, 0.368, 7.569], [8.024, 10.09, 8.313], [2.175, 6.537, 10.55], [1.509, 4.34, 13.98], [4.524, 2.376, 5.88], [1.084, 0.961, 5.648], [5.212, 10.276, 5.564], [9.383, 9.387, 5.76], [7.152, 8.944, 11.047], [1.377, 3.215, 16.448], [2.191, 2.504, 11.82], [1.238, 4.073, 5.746], [2.177, 0.593, 8.358], [4.113, 4.438, 7.537], [4.209, 1.285, 10.601], [6.049, 7.687, 5.549], [4.904, 7.758, 13.097], [2.629, 0.649, 5.167], [8.034, 9.396, 9.771], [4.514, 0.16, 11.711], [6.734, 9.429, 7.55], [9.28, 9.691, 7.365], [1.032, 0.646, 7.236], [5.774, 5.111, 9.537], [9.32, 4.477, 12.08], [1.525, 7.94, 10.876], [10.432, 10.447, 5.067], [4.257, 4.004, 5.979], [4.849, 0.78, 13.161], [7.985, 3.022, 10.338], [1.732, 9.498, 11.029], [8.268, 8.974, 12.245], [0.467, 5.274, 8.378], [4.122, 1.485, 14.457], [0.391, 9.929, 11.879], [3.132, 9.791, 11.808], [6.55, 6.152, 5.863], [5.468, 9.865, 24.122], [7.933, 8.446, 22.779], [2.918, 9.989, 24.235], [9.702, 5.429, 14.98], [3.518, 6.66, 20.461], [0.231, 1.181, 22.244], [0.113, 5.527, 13.189], [10.441, 10.016, 24.278], [9.769, 1.442, 23.925], [6.524, 4.747, 18.723], [0.204, 8.422, 22.259], [7.072, 6.588, 20.763], [9.536, 4.78, 23.792], [4.572, 10.493, 19.57], [1.459, 0.432, 17.518], [8.172, 10.19, 17.74], [5.342, 5.198, 22.095], [0.225, 4.748, 22.19], [3.029, 6.646, 24.162], [7.957, 4.594, 22.608], [5.282, 3.323, 18.17], [0.533, 3.105, 24.071], [8.402, 6.472, 24.253], [6.689, 10.05, 22.552], [4.713, 3.982, 16.38], [5.4, 9.397, 17.09], [5.136, 1.29, 15.686], [2.896, 4.376, 15.64], [5.497, 1.39, 22.316], [4.594, 7.498, 17.35], [4.172, 8.328, 23.673], [1.862, 3.101, 22.546], [8.471, 1.819, 17.502], [2.685, 8.355, 22.259], [1.574, 10.052, 22.628], [9.969, 1.761, 18.838], [4.224, 1.142, 23.926], [3.807, 1.678, 20.485], [5.493, 7.941, 19.138], [9.594, 8.121, 23.83], [0.342, 6.532, 24.134], [6.542, 1.711, 18.234], [2.763, 4.894, 22.318], [10.413, 6.669, 17.862], [5.75, 1.832, 24.933], [5.357, 5.75, 20.086], [8.935, 3.844, 17.334], [8.62, 3.052, 24.634], [6.898, 6.42, 22.735], [0.006, 4.97, 16.824], [8.008, 0.962, 23.204], [2.005, 2.559, 20.413], [4.292, 5.029, 23.827], [6.458, 9.963, 18.82], [8.521, 1.688, 15.565], [7.327, 10.083, 20.568], [1.989, 5.88, 16.576], [3.448, 3.106, 23.996], [3.538, 8.238, 15.497], [4.095, 5.706, 18.28], [3.888, 3.054, 14.097], [5.521, 6.858, 24.109], [2.702, 1.237, 22.404], [1.656, 6.556, 22.564], [2.04, 6.191, 18.916], [5.118, 8.708, 21.862], [5.98, 4.385, 24.613], [3.516, 2.054, 18.322], [3.655, 8.69, 20.342], [0.987, 6.708, 20.48], [1.36, 2.305, 18.414], [6.81, 2.899, 23.694], [2.148, 10.06, 20.582], [3.336, 4.408, 12.465], [9.137, 5.048, 20.023], [2.764, 0.744, 14.922], [4.74, 3.408, 20.152], [3.568, 0.226, 17.024], [7.093, 10.025, 14.999], [10.38, 7.517, 13.047], [2.86, 8.199, 18.289], [5.596, 6.819, 15.591], [3.532, 5.852, 14.252], [0.85, 8.499, 16.05], [5.927, 9.98, 11.306], [10.023, 9.556, 19.807], [6.913, 4.444, 14.782], [1.072, 4.399, 18.673], [0.445, 1.759, 14.089]]}, "structure_after_r2SCAN": {"cell_angstrom": [10.5, 10.5, 30.0], "elements": "Si Si O O Si O Si O Si Si O O O O O O Si O O Si O O Si O O O O O Si O O O O Si O O Si Si O O Si O Si Si O O Si Si O O O O O O Si O O O O O O O Si O O Si O Si Si O O Si O O O O O O Hf O Hf O O O Hf O O O O O O O Hf O O Hf O O O Hf O Hf Hf Hf Hf O Hf O Hf Hf O Hf O O O O O Hf O O Hf Hf O O Hf Hf O O O O O O O O O Hf Hf O O O Hf O Hf Hf O Dy Ra O O Dy Ra O O O O Ra O Ra Ra O Ra", "tags": "01010000111000011101111001001111111001100001110001010110001110011110111022211112211121111122122211112122122121122121211221212111121112221121111211111111111111111", "positions_angstrom": [[4.026, 0.804, 6.036], [8.98, 4.376, 10.509], [7.85, 9.579, 5.19], [8.206, 5.703, 9.899], [6.425, 9.243, 5.948], [7.815, 1.216, 8.404], [9.622, 6.257, 5.865], [5.628, 2.714, 8.683], [5.126, 6.81, 11.82], [2.908, 2.365, 10.469], [1.51, 5.607, 11.655], [0.784, 2.546, 5.345], [5.471, 4.987, 5.396], [0.204, 5.222, 5.165], [9.85, 6.064, 7.484], [6.325, 7.566, 10.993], [7.268, 2.628, 8.899], [9.627, 9.959, 14.22], [6.724, 6.075, 7.457], [7.174, 5.292, 8.732], [10.303, 4.36, 9.561], [3.654, 3.826, 10.162], [4.324, 7.28, 14.606], [9.876, 7.841, 5.518], [8.093, 5.905, 5.356], [1.786, 10.084, 9.527], [2.8, 4.302, 5.284], [1.184, 4.244, 7.358], [9.761, 9.146, 12.857], [5.391, 5.337, 12.369], [1.664, 6.158, 9.047], [2.206, 2.048, 9.061], [7.747, 3.909, 8.023], [4.731, 4.033, 8.962], [3.727, 6.707, 10.888], [3.598, 0.368, 7.569], [8.024, 10.09, 8.313], [2.121, 6.599, 10.552], [1.412, 4.495, 13.969], [4.524, 2.376, 5.88], [1.084, 0.961, 5.648], [5.212, 10.276, 5.564], [9.383, 9.387, 5.76], [7.085, 9.0, 11.089], [1.106, 3.438, 16.495], [2.083, 2.588, 11.788], [1.238, 4.073, 5.746], [2.177, 0.593, 8.358], [4.113, 4.438, 7.537], [4.153, 1.328, 10.691], [6.049, 7.687, 5.549], [4.868, 7.81, 13.138], [2.629, 0.649, 5.167], [7.959, 9.435, 9.784], [4.428, 0.185, 11.798], [6.734, 9.429, 7.55], [9.28, 9.691, 7.365], [1.032, 0.646, 7.236], [5.768, 5.116, 9.528], [9.3, 4.555, 12.078], [1.4, 7.986, 10.799], [10.432, 10.447, 5.067], [4.257, 4.004, 5.979], [4.658, 0.775, 13.28], [7.989, 3.044, 10.339], [1.652, 9.528, 11.037], [8.217, 9.017, 12.26], [0.467, 5.274, 8.378], [3.898, 1.532, 14.553], [0.32, 10.003, 11.868], [3.067, 9.774, 11.804], [6.55, 6.152, 5.863], [5.21, 10.191, 24.194], [7.676, 8.772, 22.851], [2.661, 10.314, 24.307], [9.559, 5.547, 14.952], [3.277, 6.968, 20.52], [-0.021, 1.524, 22.322], [0.022, 5.669, 13.215], [10.184, 10.342, 24.35], [9.512, 1.768, 23.997], [6.273, 5.005, 18.859], [-0.05, 8.741, 22.334], [6.833, 6.874, 20.844], [9.279, 5.105, 23.864], [4.343, 10.782, 19.57], [1.23, 0.686, 17.679], [7.936, 10.5, 17.802], [5.082, 5.506, 22.177], [-0.022, 5.089, 22.267], [2.772, 6.972, 24.234], [7.7, 4.92, 22.68], [5.01, 3.61, 18.29], [0.276, 3.431, 24.143], [8.145, 6.797, 24.325], [6.432, 10.376, 22.624], [4.49, 4.16, 16.45], [5.214, 9.603, 17.159], [4.915, 1.408, 15.782], [2.693, 4.534, 15.678], [5.24, 1.715, 22.388], [4.428, 7.726, 17.397], [3.915, 8.654, 23.745], [1.605, 3.427, 22.618], [8.214, 2.114, 17.554], [2.428, 8.681, 22.331], [1.317, 10.377, 22.7], [9.707, 2.105, 18.891], [3.967, 1.468, 23.998], [3.522, 1.924, 20.567], [5.27, 8.194, 19.224], [9.337, 8.447, 23.902], [0.085, 6.857, 24.206], [6.302, 2.028, 18.306], [2.506, 5.219, 22.39], [10.289, 6.956, 17.852], [5.493, 2.158, 25.005], [5.122, 6.057, 20.17], [8.654, 4.168, 17.351], [8.363, 3.377, 24.706], [6.641, 6.746, 22.807], [-0.205, 5.21, 16.854], [7.751, 1.287, 23.276], [1.737, 2.863, 20.484], [4.035, 5.355, 23.899], [6.243, 10.256, 18.888], [8.244, 1.989, 15.615], [7.07, 10.386, 20.642], [1.798, 6.074, 16.529], [3.192, 3.432, 24.068], [3.426, 8.303, 15.486], [3.85, 5.951, 18.351], [3.657, 3.083, 14.149], [5.264, 7.184, 24.181], [2.445, 1.563, 22.476], [1.399, 6.881, 22.636], [1.768, 6.501, 18.932], [4.862, 9.035, 21.935], [5.724, 4.71, 24.685], [3.261, 2.34, 18.404], [3.438, 8.963, 20.396], [0.767, 7.056, 20.506], [1.109, 2.581, 18.491], [6.553, 3.225, 23.766], [1.994, 10.414, 20.655], [3.246, 4.464, 12.517], [8.877, 5.247, 20.062], [2.54, 0.8, 15.045], [4.455, 3.652, 20.272], [3.367, 0.457, 17.216], [6.895, 10.173, 15.097], [10.381, 7.672, 13.132], [2.687, 8.485, 18.285], [5.54, 7.002, 15.684], [3.524, 5.904, 14.29], [0.824, 8.739, 16.017], [5.871, 10.044, 11.396], [9.882, 9.839, 19.748], [6.779, 4.495, 14.932], [0.844, 4.689, 18.708], [0.254, 1.948, 14.173]]}, "notes_on_the_results": {"known_limit": "Where our DFT code holds a lanthanide's 4f shell in the core, it uses pslibrary's PAW files with an added f projector. That projector was set by agreement with VASP, so a repeat in VASP isn't wholly independent. "}, "run_times": ["melt and quench of 2 cells with the learned potential PET-MAD, 64 runs (161 atoms): 2,037 to 5,938 s each on 4 vCPUs (AMD EPYC, Intel Xeon).", "r²SCAN relaxation in our DFT code, 127 runs (161 atoms): 320 to 2,757 s each on 16 vCPUs (AMD EPYC, Intel Xeon).", "HSE06 single point in our DFT code, 4 runs (161 atoms): 553 to 1,303 s each on 16 vCPUs (AMD EPYC, Intel Xeon)."]}